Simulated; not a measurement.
{"formula": "Ca2RuSn3", "space_group": "P6_3/mmc", "property": "electric field gradients and quadrupole couplings", "method": {"name": "r²SCAN", "program": "dft", "known_error": "In our tests on 74 crystals, 83 quadrupole couplings of various elements lay typically 10% from the measured ones, and within 25% four times in five, though small ones can be far off."}, "notes": ["The gradients are for atoms at rest. Vzz is the tensor's principal value of largest size. A coupling is the size of eQVzz/h, for the isotope's tabulated quadrupole moment Q (Stone, IAEA, INDC(NDS)-0833, 2021).", "Spin–orbit coupling is left out, which can move the gradients at and beside Sn. In our tests it moved some heavy elements' by next to nothing, and Bi's in Bi₂Se₃ by over half."], "caution": "Some of these results are doubtful; see the notes after them.", "structure": {"cell": {"a": 6.047, "c": 8.839}, "sites": [["Ca", "4f", "1/3", "2/3", 0.054], ["Ru", "2a", 0, 0, 0], ["Sn", "6h", 0.834, 0.668, 0.25]], "relaxed_in": "r²SCAN", "starting_structure": "a calculated one from the Alexandria database"}, "values": {"sites": {"Ca": {"Vzz_1e21_V_per_m2": 0.79, "asymmetry": 0.0, "Vzz_axis": "along c (towards a neighbouring Ca)", "isotope": "43Ca", "quadrupole_coupling_size_MHz": 0.778, "highest_NQR_line_MHz": 0.167}, "Ru": {"Vzz_1e21_V_per_m2": 3.6, "asymmetry": 0.0, "isotope": "101Ru", "quadrupole_coupling_size_MHz": 40.0, "highest_NQR_line_MHz": 12.0}, "Sn": {"Vzz_1e21_V_per_m2": -21.6, "asymmetry": 0.12}}}, "ground_state": {"method": "r²SCAN", "program": "dft", "energy_above_hull_meV_per_atom": 71, "magnetic_order": "none"}, "notes_on_the_results": {"notes": ["At Ru and Sn, a coarser mesh of k-points may change the gradient by up to a quarter, or by 0.04 × 10²¹ V/m² where it is small.", "The remaining notes are on the crystal's structure and ground state.", "The ground state's bands, in r²SCAN, touch or overlap only slightly, and that functional can close a real gap."]}, "run_times": {"this_property": ["r²SCAN single point with electric field gradients (12 atoms, 968 k-points): 10 s on 16 vCPUs (AMD EPYC).", "r²SCAN single point with electric field gradients (12 atoms, 384 k-points): 19 s on 4 vCPUs (AMD EPYC).", "Together these used 3.9 vCPU-minutes."]}}